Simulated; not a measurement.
{"series": "O K edges: oxygen vacancies in amorphous In–Ga–Zn oxide (In:Ga:Zn = 3:1:1)", "what_changes": "the site", "about": "These values are gathered from the members' own records, and the series may have further members that aren't given here. A pair of members is compared in the methods that have both. The methods disagree on it if two put it in opposite orders, each by more than any stated margin, and it's otherwise too close to tell if one is within that margin. Signs are counted likewise. A percentage is null where the mean size is within the margin. Agreement between methods doesn't show that they're right.", "quantities": [{"quantity": "the edge of the most changed O within 4 Å at charge 0, in eV", "methods_and_checks": ["Plane-wave PAW DFT in VASP 6.6.1, with the potentials In_d, Ga_d_GW, Zn, O and H, at 450 eV, in a periodic amorphous cell of about 72 metal atoms, made self-consistent at the one k-point (¼, ¼, ¼). Each run begins with a rough one in PBEsol, which in a charged cell gives a BRMIX warning, as it starts from neutral atoms. Every run is a single point at a structure that r²SCAN relaxed in our DFT code, in a cell that a learned potential had quenched. A defect's structure is a minimum from a search about one site. It needn't be the lowest there, nor its charge the stable one. The cell has one defect for about 100 O, and a uniform background cancels any charge. Its O are matched to the perfect film's by the least movement, which also names any vacant site, and a distance from the defect is from the nearest of that site and its H. The O K edge is the absorption of X-rays by one O's 1s electron, in the dipole approximation, as the mean of three polarisations. The cell is made self-consistent, without spin, with a whole 1s electron or half of one taken from that O and from the cell, in the meta-GGA r²SCAN or LAK. With that density held, the empty levels are found at four special k-points. A line's energy is its level, plus the cost in total energy of the whole hole in the same functional, plus one constant for each method, which puts crystalline ZnO's highest peak at 537.6 eV, the median of seven published spectra, which span 1.1 eV. Lines are Gaussians, 1 eV wide at half height, and there are no vibrations or excitations of a second electron. Everything is for 528 to 548 eV. The edge is where the cross-section first reaches 0.25 Mb, the mean energy is weighted by it, and a peak is a maximum that stands out by 3% of the highest. An initial-state shift is the depth of r²SCAN's 1s level with no hole, less the mean in the perfect cell. For that, the levels of the half of the atoms that lie furthest from the defect are aligned with the perfect cell's. The O is the hydroxyl's, or at a vacancy the one within 4 Å whose level the vacancy changes most, up or down. It's compared with the O at the same site of the perfect film. A film's spectrum would be the mean over all its O. In, Ga and Zn count as bonded to O within 2.65, 2.35 and 2.5 Å, and to H within 2.45, 2.2 and 2.25, and H to O within 1.3. At three sites in r²SCAN with a whole hole, a 3×3×3 mesh in place of the four k-points changed the cross-section by 1% on average, and moved the edge and peaks by at most 0.1 eV, though a faint peak can come or go. No larger cell was tried, and no second code has repeated a spectrum. Six measured peaks of crystalline β-Ga₂O₃, In₂O₃ and Mg(OH)₂ were compared with our nearest ones. On the scale that we had fixed beforehand, from the highest peaks of ZnO and MgO, r²SCAN's with a whole hole were 1.0 eV off on average, or 30% of the peaks' spacing, which misses our bar of 15%. That matched different peaks of MgO, so after seeing the spectra we set the scale here on ZnO alone. On it the miss is 0.5 eV (15%) with a whole hole in either functional, which is no fresh test. Half a hole does as well on the oxides, but gives no separate first peak in the hydroxide. The heights weren't checked, and we found no measured spectrum of a film like these or of a defect."], "members": [{"note": "Its form is shallow in r²SCAN, and may ionise in a larger cell.", "r²SCAN, half a hole": 531.75, "LAK, whole hole": 531.84}, {"r²SCAN, whole hole": 531.57, "r²SCAN, half a hole": 531.33}, {"member": "cell 1, site 127, O 127 (In2Ga2)", "note": "Its form lies over another that a wider search found at its site.", "r²SCAN, whole hole": 532.52, "r²SCAN, half a hole": 532.36, "LAK, whole hole": 532.51}, {"member": "cell 1, site 127, from a later search, O 127 (In2Ga2)", "r²SCAN, whole hole": 532.44, "r²SCAN, half a hole": 532.25, "LAK, whole hole": 532.41}, {"member": "cell 1, site 95, O 142 (InGaZn2)", "note": "Its form is shallow in r²SCAN, and may ionise in a larger cell. Its form leaves a lasting rearrangement of the film.", "r²SCAN, whole hole": 532.5, "r²SCAN, half a hole": 532.36, "LAK, whole hole": 532.46}, {"member": "cell 2, site 160, O 113 (In3)", "r²SCAN, whole hole": 530.22, "r²SCAN, half a hole": 529.86, "LAK, whole hole": 530.08}, {"member": "cell 2, site 72, O 127 (In3Ga)", "note": "Its form is shallow in r²SCAN, and may ionise in a larger cell.", "r²SCAN, half a hole": 531.38, "LAK, whole hole": 531.61}, {"r²SCAN, whole hole": 531.6, "LAK, whole hole": 531.52}, {"member": "cell 3, site 154, O 163 (In4)", "r²SCAN, whole hole": 531.46, "LAK, whole hole": 531.42}, {"member": "cell 3, site 71, O 143 (In2GaZn)", "r²SCAN, whole hole": 532.07, "r²SCAN, half a hole": 531.85, "LAK, whole hole": 532.03}, {"member": "cell 4, site 114, O 88 (In3Ga)", "note": "Its form leaves a lasting rearrangement of the film.", "r²SCAN, whole hole": 531.89, "r²SCAN, half a hole": 531.63, "LAK, whole hole": 531.87}, {"member": "cell 4, site 144, O 126 (InGaZn)", "r²SCAN, whole hole": 532.32, "r²SCAN, half a hole": 532.26, "LAK, whole hole": 532.29}, {"member": "cell 4, site 160, O 113 (In3Ga)", "note": "Its form is shallow in r²SCAN, and may ionise in a larger cell.", "r²SCAN, half a hole": 531.52, "LAK, whole hole": 531.81}, {"r²SCAN, half a hole": 530.91, "LAK, whole hole": 530.96}, {"member": "cell 5, site 107, O 95 (In3Zn)", "note": "Its form is shallow in r²SCAN, and may ionise in a larger cell.", "r²SCAN, whole hole": 531.37, "r²SCAN, half a hole": 530.91, "LAK, whole hole": 531.35}, {"member": "cell 5, site 99, O 139 (InZn2)", "r²SCAN, half a hole": 531.37, "LAK, whole hole": 531.61}, {"member": "cell 6, site 158, O 161 (In3)", "r²SCAN, whole hole": 530.89, "r²SCAN, half a hole": 530.76, "LAK, whole hole": 530.83}, {"member": "cell 6, site 84, O 84 (In3Zn)"}, {"member": "cell 7, site 113, O 87 (In3Ga)", "note": "Its form leaves a lasting rearrangement of the film.", "r²SCAN, whole hole": 531.59, "r²SCAN, half a hole": 531.35, "LAK, whole hole": 531.5}, {"note": "Its form is shallow in r²SCAN, and may ionise in a larger cell.", "r²SCAN, whole hole": 531.37, "LAK, whole hole": 531.38}, {"note": "Its form leaves a lasting rearrangement of the film."}, {"note": "Its form is shallow in r²SCAN, and may ionise in a larger cell.", "r²SCAN, whole hole": 531.32}, {"member": "cell 8, site 108, O 134 (In2Zn)", "note": "Its form is shallow in r²SCAN, and may ionise in a larger cell.", "r²SCAN, whole hole": 531.08}, {"member": "cell 8, site 123, O 83 (In3)", "note": "Its form leaves a lasting rearrangement of the film. Its form relaxes to another structure in HSE06.", "r²SCAN, whole hole": 529.81, "r²SCAN, half a hole": 529.6, "LAK, whole hole": 529.68}, {"member": "cell 8, site 148, O 153 (In3)", "note": "Its form is shallow in r²SCAN, and may ionise in a larger cell.", "r²SCAN, whole hole": 531.05, "r²SCAN, half a hole": 530.94, "LAK, whole hole": 531.03}]}, {"quantity": "the mean energy of the most changed O within 4 Å at charge 0, in eV", "methods_and_checks": ["Plane-wave PAW DFT in VASP 6.6.1, with the potentials In_d, Ga_d_GW, Zn, O and H, at 450 eV, in a periodic amorphous cell of about 72 metal atoms, made self-consistent at the one k-point (¼, ¼, ¼). Each run begins with a rough one in PBEsol, which in a charged cell gives a BRMIX warning, as it starts from neutral atoms. Every run is a single point at a structure that r²SCAN relaxed in our DFT code, in a cell that a learned potential had quenched. A defect's structure is a minimum from a search about one site. It needn't be the lowest there, nor its charge the stable one. The cell has one defect for about 100 O, and a uniform background cancels any charge. Its O are matched to the perfect film's by the least movement, which also names any vacant site, and a distance from the defect is from the nearest of that site and its H. The O K edge is the absorption of X-rays by one O's 1s electron, in the dipole approximation, as the mean of three polarisations. The cell is made self-consistent, without spin, with a whole 1s electron or half of one taken from that O and from the cell, in the meta-GGA r²SCAN or LAK. With that density held, the empty levels are found at four special k-points. A line's energy is its level, plus the cost in total energy of the whole hole in the same functional, plus one constant for each method, which puts crystalline ZnO's highest peak at 537.6 eV, the median of seven published spectra, which span 1.1 eV. Lines are Gaussians, 1 eV wide at half height, and there are no vibrations or excitations of a second electron. Everything is for 528 to 548 eV. The edge is where the cross-section first reaches 0.25 Mb, the mean energy is weighted by it, and a peak is a maximum that stands out by 3% of the highest. An initial-state shift is the depth of r²SCAN's 1s level with no hole, less the mean in the perfect cell. For that, the levels of the half of the atoms that lie furthest from the defect are aligned with the perfect cell's. The O is the hydroxyl's, or at a vacancy the one within 4 Å whose level the vacancy changes most, up or down. It's compared with the O at the same site of the perfect film. A film's spectrum would be the mean over all its O. In, Ga and Zn count as bonded to O within 2.65, 2.35 and 2.5 Å, and to H within 2.45, 2.2 and 2.25, and H to O within 1.3. At three sites in r²SCAN with a whole hole, a 3×3×3 mesh in place of the four k-points changed the cross-section by 1% on average, and moved the edge and peaks by at most 0.1 eV, though a faint peak can come or go. No larger cell was tried, and no second code has repeated a spectrum. Six measured peaks of crystalline β-Ga₂O₃, In₂O₃ and Mg(OH)₂ were compared with our nearest ones. On the scale that we had fixed beforehand, from the highest peaks of ZnO and MgO, r²SCAN's with a whole hole were 1.0 eV off on average, or 30% of the peaks' spacing, which misses our bar of 15%. That matched different peaks of MgO, so after seeing the spectra we set the scale here on ZnO alone. On it the miss is 0.5 eV (15%) with a whole hole in either functional, which is no fresh test. Half a hole does as well on the oxides, but gives no separate first peak in the hydroxide. The heights weren't checked, and we found no measured spectrum of a film like these or of a defect."], "members": [{"note": "Its form is shallow in r²SCAN, and may ionise in a larger cell.", "r²SCAN, whole hole": 538.33, "r²SCAN, half a hole": 538.45}, {"r²SCAN, whole hole": 538.46, "r²SCAN, half a hole": 538.54, "LAK, whole hole": 538.47}, {"member": "cell 1, site 127, O 127 (In2Ga2)", "note": "Its form lies over another that a wider search found at its site.", "r²SCAN, whole hole": 538.22, "r²SCAN, half a hole": 538.51, "LAK, whole hole": 538.22}, {"member": "cell 1, site 127, from a later search, O 127 (In2Ga2)", "r²SCAN, whole hole": 538.17, "r²SCAN, half a hole": 538.47, "LAK, whole hole": 538.18}, {"member": "cell 1, site 95, O 142 (InGaZn2)", "note": "Its form is shallow in r²SCAN, and may ionise in a larger cell. Its form leaves a lasting rearrangement of the film.", "r²SCAN, whole hole": 538.71, "r²SCAN, half a hole": 538.99}, {"member": "cell 2, site 160, O 113 (In3)", "r²SCAN, whole hole": 538.27, "r²SCAN, half a hole": 538.19, "LAK, whole hole": 538.23}, {"member": "cell 2, site 72, O 127 (In3Ga)", "note": "Its form is shallow in r²SCAN, and may ionise in a larger cell.", "r²SCAN, whole hole": 538.03, "r²SCAN, half a hole": 538.12, "LAK, whole hole": 538.02}, {"r²SCAN, half a hole": 538.92}, {"member": "cell 3, site 154, O 163 (In4)", "r²SCAN, whole hole": 538.35, "LAK, whole hole": 538.36}, {"member": "cell 3, site 71, O 143 (In2GaZn)", "r²SCAN, whole hole": 538.38, "r²SCAN, half a hole": 538.59, "LAK, whole hole": 538.37}, {"member": "cell 4, site 114, O 88 (In3Ga)", "note": "Its form leaves a lasting rearrangement of the film.", "r²SCAN, whole hole": 538.0, "r²SCAN, half a hole": 538.11, "LAK, whole hole": 537.97}, {"member": "cell 4, site 144, O 126 (InGaZn)", "r²SCAN, whole hole": 538.69, "r²SCAN, half a hole": 539.07, "LAK, whole hole": 538.64}, {"member": "cell 4, site 160, O 113 (In3Ga)", "note": "Its form is shallow in r²SCAN, and may ionise in a larger cell.", "r²SCAN, whole hole": 538.44, "r²SCAN, half a hole": 538.53, "LAK, whole hole": 538.46}, {"r²SCAN, whole hole": 538.4, "r²SCAN, half a hole": 538.37, "LAK, whole hole": 538.4}, {"member": "cell 5, site 107, O 95 (In3Zn)", "note": "Its form is shallow in r²SCAN, and may ionise in a larger cell.", "r²SCAN, whole hole": 537.86, "r²SCAN, half a hole": 537.87, "LAK, whole hole": 537.83}, {"member": "cell 5, site 99, O 139 (InZn2)", "r²SCAN, whole hole": 538.68, "r²SCAN, half a hole": 538.73, "LAK, whole hole": 538.58}, {"LAK, whole hole": 538.38}, {"member": "cell 6, site 158, O 161 (In3)", "r²SCAN, whole hole": 538.19, "r²SCAN, half a hole": 538.14, "LAK, whole hole": 538.17}, {"member": "cell 6, site 84, O 84 (In3Zn)", "r²SCAN, whole hole": 538.38, "r²SCAN, half a hole": 538.53, "LAK, whole hole": 538.38}, {"member": "cell 7, site 113, O 87 (In3Ga)", "note": "Its form leaves a lasting rearrangement of the film.", "r²SCAN, whole hole": 538.64, "r²SCAN, half a hole": 538.74, "LAK, whole hole": 538.6}, {"note": "Its form is shallow in r²SCAN, and may ionise in a larger cell.", "r²SCAN, whole hole": 538.68, "r²SCAN, half a hole": 538.83, "LAK, whole hole": 538.68}, {"note": "Its form leaves a lasting rearrangement of the film.", "r²SCAN, whole hole": 538.57, "LAK, whole hole": 538.53}, {"note": "Its form is shallow in r²SCAN, and may ionise in a larger cell.", "r²SCAN, whole hole": 538.88, "r²SCAN, half a hole": 538.98, "LAK, whole hole": 538.85}, {"member": "cell 8, site 108, O 134 (In2Zn)", "note": "Its form is shallow in r²SCAN, and may ionise in a larger cell.", "r²SCAN, whole hole": 538.48, "r²SCAN, half a hole": 538.44, "LAK, whole hole": 538.44}, {"r²SCAN, whole hole": 538.27, "r²SCAN, half a hole": 538.56, "LAK, whole hole": 538.25}, {"member": "cell 8, site 123, O 83 (In3)", "note": "Its form leaves a lasting rearrangement of the film. Its form relaxes to another structure in HSE06.", "r²SCAN, whole hole": 537.99, "r²SCAN, half a hole": 537.81, "LAK, whole hole": 537.97}, {"member": "cell 8, site 148, O 153 (In3)", "note": "Its form is shallow in r²SCAN, and may ionise in a larger cell.", "r²SCAN, whole hole": 538.53, "LAK, whole hole": 538.51}]}, {"quantity": "the change from the perfect film in the edge of the most changed O within 4 Å at charge 0, in eV", "methods_and_checks": ["Plane-wave PAW DFT in VASP 6.6.1, with the potentials In_d, Ga_d_GW, Zn, O and H, at 450 eV, in a periodic amorphous cell of about 72 metal atoms, made self-consistent at the one k-point (¼, ¼, ¼). Each run begins with a rough one in PBEsol, which in a charged cell gives a BRMIX warning, as it starts from neutral atoms. Every run is a single point at a structure that r²SCAN relaxed in our DFT code, in a cell that a learned potential had quenched. A defect's structure is a minimum from a search about one site. It needn't be the lowest there, nor its charge the stable one. The cell has one defect for about 100 O, and a uniform background cancels any charge. Its O are matched to the perfect film's by the least movement, which also names any vacant site, and a distance from the defect is from the nearest of that site and its H. The O K edge is the absorption of X-rays by one O's 1s electron, in the dipole approximation, as the mean of three polarisations. The cell is made self-consistent, without spin, with a whole 1s electron or half of one taken from that O and from the cell, in the meta-GGA r²SCAN or LAK. With that density held, the empty levels are found at four special k-points. A line's energy is its level, plus the cost in total energy of the whole hole in the same functional, plus one constant for each method, which puts crystalline ZnO's highest peak at 537.6 eV, the median of seven published spectra, which span 1.1 eV. Lines are Gaussians, 1 eV wide at half height, and there are no vibrations or excitations of a second electron. Everything is for 528 to 548 eV. The edge is where the cross-section first reaches 0.25 Mb, the mean energy is weighted by it, and a peak is a maximum that stands out by 3% of the highest. An initial-state shift is the depth of r²SCAN's 1s level with no hole, less the mean in the perfect cell. For that, the levels of the half of the atoms that lie furthest from the defect are aligned with the perfect cell's. The O is the hydroxyl's, or at a vacancy the one within 4 Å whose level the vacancy changes most, up or down. It's compared with the O at the same site of the perfect film. A film's spectrum would be the mean over all its O. In, Ga and Zn count as bonded to O within 2.65, 2.35 and 2.5 Å, and to H within 2.45, 2.2 and 2.25, and H to O within 1.3. At three sites in r²SCAN with a whole hole, a 3×3×3 mesh in place of the four k-points changed the cross-section by 1% on average, and moved the edge and peaks by at most 0.1 eV, though a faint peak can come or go. No larger cell was tried, and no second code has repeated a spectrum. Six measured peaks of crystalline β-Ga₂O₃, In₂O₃ and Mg(OH)₂ were compared with our nearest ones. On the scale that we had fixed beforehand, from the highest peaks of ZnO and MgO, r²SCAN's with a whole hole were 1.0 eV off on average, or 30% of the peaks' spacing, which misses our bar of 15%. That matched different peaks of MgO, so after seeing the spectra we set the scale here on ZnO alone. On it the miss is 0.5 eV (15%) with a whole hole in either functional, which is no fresh test. Half a hole does as well on the oxides, but gives no separate first peak in the hydroxide. The heights weren't checked, and we found no measured spectrum of a film like these or of a defect."], "members": [{"note": "Its form is shallow in r²SCAN, and may ionise in a larger cell.", "r²SCAN, half a hole": -0.42, "LAK, whole hole": -0.36}, {"r²SCAN, whole hole": -0.08, "r²SCAN, half a hole": -0.17, "LAK, whole hole": -0.09}, {"member": "cell 1, site 127, O 127 (In2Ga2)", "note": "Its form lies over another that a wider search found at its site.", "r²SCAN, whole hole": -0.03, "r²SCAN, half a hole": -0.2, "LAK, whole hole": -0.07}, {"member": "cell 1, site 127, from a later search, O 127 (In2Ga2)", "r²SCAN, whole hole": -0.11, "r²SCAN, half a hole": -0.31, "LAK, whole hole": -0.17}, {"member": "cell 1, site 95, O 142 (InGaZn2)", "note": "Its form is shallow in r²SCAN, and may ionise in a larger cell. Its form leaves a lasting rearrangement of the film.", "r²SCAN, whole hole": -0.11, "r²SCAN, half a hole": -0.09, "LAK, whole hole": -0.09}, {"r²SCAN, whole hole": -0.31, "LAK, whole hole": -0.37}, {"r²SCAN, whole hole": -0.79, "r²SCAN, half a hole": -0.96, "LAK, whole hole": -0.81}, {"member": "cell 2, site 160, O 113 (In3)", "r²SCAN, whole hole": -0.6, "r²SCAN, half a hole": -0.83, "LAK, whole hole": -0.59}, {"member": "cell 2, site 72, O 127 (In3Ga)", "note": "Its form is shallow in r²SCAN, and may ionise in a larger cell.", "r²SCAN, whole hole": -0.53, "r²SCAN, half a hole": -0.65, "LAK, whole hole": -0.55}, {"r²SCAN, whole hole": -0.08, "r²SCAN, half a hole": -0.15}, {"r²SCAN, whole hole": -0.02, "r²SCAN, half a hole": 0.01, "LAK, whole hole": -0.03}, {"member": "cell 3, site 154, O 163 (In4)", "r²SCAN, whole hole": -0.11, "r²SCAN, half a hole": -0.14}, {"member": "cell 3, site 71, O 143 (In2GaZn)", "r²SCAN, whole hole": -0.09, "LAK, whole hole": -0.09}, {"member": "cell 4, site 114, O 88 (In3Ga)", "note": "Its form leaves a lasting rearrangement of the film.", "r²SCAN, whole hole": -0.24, "r²SCAN, half a hole": -0.34, "LAK, whole hole": -0.25}, {"member": "cell 4, site 144, O 126 (InGaZn)", "r²SCAN, whole hole": -0.3, "r²SCAN, half a hole": -0.3, "LAK, whole hole": -0.31}, {"member": "cell 4, site 160, O 113 (In3Ga)", "note": "Its form is shallow in r²SCAN, and may ionise in a larger cell.", "r²SCAN, whole hole": -0.61, "r²SCAN, half a hole": -0.82, "LAK, whole hole": -0.66}, {"r²SCAN, whole hole": -0.25, "r²SCAN, half a hole": -0.29, "LAK, whole hole": -0.23}, {"member": "cell 5, site 107, O 95 (In3Zn)", "note": "Its form is shallow in r²SCAN, and may ionise in a larger cell.", "r²SCAN, whole hole": -0.84, "r²SCAN, half a hole": -1.19, "LAK, whole hole": -0.84}, {"r²SCAN, whole hole": -0.48, "r²SCAN, half a hole": -0.7, "LAK, whole hole": -0.44}, {"member": "cell 5, site 99, O 139 (InZn2)", "r²SCAN, whole hole": -0.19, "r²SCAN, half a hole": -0.42}, {"r²SCAN, whole hole": -0.31, "r²SCAN, half a hole": -0.32, "LAK, whole hole": -0.36}, {"member": "cell 6, site 158, O 161 (In3)", "r²SCAN, whole hole": -0.26, "r²SCAN, half a hole": -0.31, "LAK, whole hole": -0.29}, {"member": "cell 6, site 84, O 84 (In3Zn)", "r²SCAN, whole hole": -0.55, "r²SCAN, half a hole": -0.74, "LAK, whole hole": -0.61}, {"member": "cell 7, site 113, O 87 (In3Ga)", "note": "Its form leaves a lasting rearrangement of the film.", "r²SCAN, whole hole": 0.22, "LAK, whole hole": 0.19}, {"note": "Its form is shallow in r²SCAN, and may ionise in a larger cell.", "r²SCAN, whole hole": -0.69, "r²SCAN, half a hole": -0.82, "LAK, whole hole": -0.67}, {"note": "Its form leaves a lasting rearrangement of the film.", "r²SCAN, whole hole": -0.29, "r²SCAN, half a hole": -0.55, "LAK, whole hole": -0.28}, {"note": "Its form is shallow in r²SCAN, and may ionise in a larger cell.", "r²SCAN, whole hole": -0.36, "r²SCAN, half a hole": -0.57, "LAK, whole hole": -0.36}, {"member": "cell 8, site 108, O 134 (In2Zn)", "note": "Its form is shallow in r²SCAN, and may ionise in a larger cell.", "r²SCAN, whole hole": -0.27, "r²SCAN, half a hole": -0.32, "LAK, whole hole": -0.25}, {"r²SCAN, whole hole": -0.34, "r²SCAN, half a hole": -0.59}, {"member": "cell 8, site 123, O 83 (In3)", "note": "Its form leaves a lasting rearrangement of the film. Its form relaxes to another structure in HSE06.", "r²SCAN, whole hole": -0.95, "r²SCAN, half a hole": -0.9, "LAK, whole hole": -1.07}, {"member": "cell 8, site 148, O 153 (In3)", "note": "Its form is shallow in r²SCAN, and may ionise in a larger cell.", "r²SCAN, half a hole": -0.4, "LAK, whole hole": -0.44}]}, {"quantity": "the change from the perfect film in the mean energy of the most changed O within 4 Å at charge 0, in eV", "methods_and_checks": ["Plane-wave PAW DFT in VASP 6.6.1, with the potentials In_d, Ga_d_GW, Zn, O and H, at 450 eV, in a periodic amorphous cell of about 72 metal atoms, made self-consistent at the one k-point (¼, ¼, ¼). Each run begins with a rough one in PBEsol, which in a charged cell gives a BRMIX warning, as it starts from neutral atoms. Every run is a single point at a structure that r²SCAN relaxed in our DFT code, in a cell that a learned potential had quenched. A defect's structure is a minimum from a search about one site. It needn't be the lowest there, nor its charge the stable one. The cell has one defect for about 100 O, and a uniform background cancels any charge. Its O are matched to the perfect film's by the least movement, which also names any vacant site, and a distance from the defect is from the nearest of that site and its H. The O K edge is the absorption of X-rays by one O's 1s electron, in the dipole approximation, as the mean of three polarisations. The cell is made self-consistent, without spin, with a whole 1s electron or half of one taken from that O and from the cell, in the meta-GGA r²SCAN or LAK. With that density held, the empty levels are found at four special k-points. A line's energy is its level, plus the cost in total energy of the whole hole in the same functional, plus one constant for each method, which puts crystalline ZnO's highest peak at 537.6 eV, the median of seven published spectra, which span 1.1 eV. Lines are Gaussians, 1 eV wide at half height, and there are no vibrations or excitations of a second electron. Everything is for 528 to 548 eV. The edge is where the cross-section first reaches 0.25 Mb, the mean energy is weighted by it, and a peak is a maximum that stands out by 3% of the highest. An initial-state shift is the depth of r²SCAN's 1s level with no hole, less the mean in the perfect cell. For that, the levels of the half of the atoms that lie furthest from the defect are aligned with the perfect cell's. The O is the hydroxyl's, or at a vacancy the one within 4 Å whose level the vacancy changes most, up or down. It's compared with the O at the same site of the perfect film. A film's spectrum would be the mean over all its O. In, Ga and Zn count as bonded to O within 2.65, 2.35 and 2.5 Å, and to H within 2.45, 2.2 and 2.25, and H to O within 1.3. At three sites in r²SCAN with a whole hole, a 3×3×3 mesh in place of the four k-points changed the cross-section by 1% on average, and moved the edge and peaks by at most 0.1 eV, though a faint peak can come or go. No larger cell was tried, and no second code has repeated a spectrum. Six measured peaks of crystalline β-Ga₂O₃, In₂O₃ and Mg(OH)₂ were compared with our nearest ones. On the scale that we had fixed beforehand, from the highest peaks of ZnO and MgO, r²SCAN's with a whole hole were 1.0 eV off on average, or 30% of the peaks' spacing, which misses our bar of 15%. That matched different peaks of MgO, so after seeing the spectra we set the scale here on ZnO alone. On it the miss is 0.5 eV (15%) with a whole hole in either functional, which is no fresh test. Half a hole does as well on the oxides, but gives no separate first peak in the hydroxide. The heights weren't checked, and we found no measured spectrum of a film like these or of a defect."], "members": [{"note": "Its form is shallow in r²SCAN, and may ionise in a larger cell.", "r²SCAN, half a hole": 0.07, "LAK, whole hole": 0.14}, {"r²SCAN, whole hole": 0.01, "r²SCAN, half a hole": -0.02, "LAK, whole hole": 0.02}, {"member": "cell 1, site 127, O 127 (In2Ga2)", "note": "Its form lies over another that a wider search found at its site.", "r²SCAN, whole hole": -0.26, "r²SCAN, half a hole": -0.32, "LAK, whole hole": -0.28}, {"member": "cell 1, site 127, from a later search, O 127 (In2Ga2)", "r²SCAN, whole hole": -0.31, "r²SCAN, half a hole": -0.36, "LAK, whole hole": -0.32}, {"member": "cell 1, site 95, O 142 (InGaZn2)", "note": "Its form is shallow in r²SCAN, and may ionise in a larger cell. Its form leaves a lasting rearrangement of the film.", "r²SCAN, whole hole": 0.29, "r²SCAN, half a hole": 0.24, "LAK, whole hole": 0.3}, {"r²SCAN, whole hole": 0.06, "r²SCAN, half a hole": 0.01, "LAK, whole hole": 0.05}, {"r²SCAN, whole hole": -0.18, "r²SCAN, half a hole": -0.3, "LAK, whole hole": -0.18}, {"member": "cell 2, site 160, O 113 (In3)", "r²SCAN, whole hole": -0.06, "r²SCAN, half a hole": -0.19, "LAK, whole hole": -0.05}, {"member": "cell 2, site 72, O 127 (In3Ga)", "note": "Its form is shallow in r²SCAN, and may ionise in a larger cell.", "r²SCAN, whole hole": -0.31, "r²SCAN, half a hole": -0.41, "LAK, whole hole": -0.3}, {"r²SCAN, whole hole": 0.06, "r²SCAN, half a hole": -0.03, "LAK, whole hole": 0.06}, {"r²SCAN, whole hole": 0.05, "r²SCAN, half a hole": -0.03, "LAK, whole hole": 0.0}, {"member": "cell 3, site 154, O 163 (In4)", "r²SCAN, whole hole": 0.1, "r²SCAN, half a hole": -0.02, "LAK, whole hole": 0.09}, {"member": "cell 3, site 71, O 143 (In2GaZn)", "r²SCAN, whole hole": -0.24, "r²SCAN, half a hole": -0.3, "LAK, whole hole": -0.24}, {"member": "cell 4, site 114, O 88 (In3Ga)", "note": "Its form leaves a lasting rearrangement of the film.", "r²SCAN, whole hole": -0.64, "r²SCAN, half a hole": -0.7, "LAK, whole hole": -0.67}, {"member": "cell 4, site 144, O 126 (InGaZn)", "r²SCAN, whole hole": 0.21, "r²SCAN, half a hole": 0.24, "LAK, whole hole": 0.19}, {"member": "cell 4, site 160, O 113 (In3Ga)", "note": "Its form is shallow in r²SCAN, and may ionise in a larger cell.", "r²SCAN, whole hole": 0.01, "r²SCAN, half a hole": -0.22, "LAK, whole hole": 0.0}, {"r²SCAN, whole hole": -0.47, "r²SCAN, half a hole": -0.54}, {"member": "cell 5, site 107, O 95 (In3Zn)", "note": "Its form is shallow in r²SCAN, and may ionise in a larger cell.", "r²SCAN, whole hole": 0.05, "LAK, whole hole": 0.04}, {"r²SCAN, whole hole": -0.1, "r²SCAN, half a hole": -0.22, "LAK, whole hole": -0.08}, {"member": "cell 5, site 99, O 139 (InZn2)", "r²SCAN, whole hole": 0.02, "r²SCAN, half a hole": -0.06, "LAK, whole hole": 0.03}, {"r²SCAN, whole hole": 0.09, "r²SCAN, half a hole": -0.08, "LAK, whole hole": 0.1}, {"member": "cell 6, site 158, O 161 (In3)", "r²SCAN, whole hole": -0.2}, {"member": "cell 6, site 84, O 84 (In3Zn)", "r²SCAN, whole hole": -0.15, "r²SCAN, half a hole": -0.31, "LAK, whole hole": -0.17}, {"member": "cell 7, site 113, O 87 (In3Ga)", "note": "Its form leaves a lasting rearrangement of the film.", "r²SCAN, whole hole": -0.03, "r²SCAN, half a hole": -0.1, "LAK, whole hole": -0.04}, {"note": "Its form is shallow in r²SCAN, and may ionise in a larger cell.", "r²SCAN, half a hole": -0.02}, {"note": "Its form leaves a lasting rearrangement of the film.", "r²SCAN, whole hole": -0.19, "r²SCAN, half a hole": -0.24, "LAK, whole hole": -0.19}, {"note": "Its form is shallow in r²SCAN, and may ionise in a larger cell.", "r²SCAN, whole hole": -0.02, "LAK, whole hole": -0.01}, {"member": "cell 8, site 108, O 134 (In2Zn)", "note": "Its form is shallow in r²SCAN, and may ionise in a larger cell.", "r²SCAN, whole hole": -0.09, "r²SCAN, half a hole": -0.19, "LAK, whole hole": -0.08}, {"r²SCAN, whole hole": -0.06, "r²SCAN, half a hole": -0.18, "LAK, whole hole": -0.06}, {"member": "cell 8, site 123, O 83 (In3)", "note": "Its form leaves a lasting rearrangement of the film. Its form relaxes to another structure in HSE06.", "r²SCAN, half a hole": -0.62, "LAK, whole hole": -0.32}, {"member": "cell 8, site 148, O 153 (In3)", "note": "Its form is shallow in r²SCAN, and may ionise in a larger cell.", "r²SCAN, whole hole": 0.25, "r²SCAN, half a hole": 0.26, "LAK, whole hole": 0.25}]}, {"quantity": "the edge of the most changed O within 4 Å at charge +2, in eV", "methods_and_checks": ["Plane-wave PAW DFT in VASP 6.6.1, with the potentials In_d, Ga_d_GW, Zn, O and H, at 450 eV, in a periodic amorphous cell of about 72 metal atoms, made self-consistent at the one k-point (¼, ¼, ¼). Each run begins with a rough one in PBEsol, which in a charged cell gives a BRMIX warning, as it starts from neutral atoms. Every run is a single point at a structure that r²SCAN relaxed in our DFT code, in a cell that a learned potential had quenched. A defect's structure is a minimum from a search about one site. It needn't be the lowest there, nor its charge the stable one. The cell has one defect for about 100 O, and a uniform background cancels any charge. Its O are matched to the perfect film's by the least movement, which also names any vacant site, and a distance from the defect is from the nearest of that site and its H. The O K edge is the absorption of X-rays by one O's 1s electron, in the dipole approximation, as the mean of three polarisations. The cell is made self-consistent, without spin, with a whole 1s electron or half of one taken from that O and from the cell, in the meta-GGA r²SCAN or LAK. With that density held, the empty levels are found at four special k-points. A line's energy is its level, plus the cost in total energy of the whole hole in the same functional, plus one constant for each method, which puts crystalline ZnO's highest peak at 537.6 eV, the median of seven published spectra, which span 1.1 eV. Lines are Gaussians, 1 eV wide at half height, and there are no vibrations or excitations of a second electron. Everything is for 528 to 548 eV. The edge is where the cross-section first reaches 0.25 Mb, the mean energy is weighted by it, and a peak is a maximum that stands out by 3% of the highest. An initial-state shift is the depth of r²SCAN's 1s level with no hole, less the mean in the perfect cell. For that, the levels of the half of the atoms that lie furthest from the defect are aligned with the perfect cell's. The O is the hydroxyl's, or at a vacancy the one within 4 Å whose level the vacancy changes most, up or down. It's compared with the O at the same site of the perfect film. A film's spectrum would be the mean over all its O. The initial-state shifts aren't corrected for the charged defect's periodic images or background. In, Ga and Zn count as bonded to O within 2.65, 2.35 and 2.5 Å, and to H within 2.45, 2.2 and 2.25, and H to O within 1.3. At three sites in r²SCAN with a whole hole, a 3×3×3 mesh in place of the four k-points changed the cross-section by 1% on average, and moved the edge and peaks by at most 0.1 eV, though a faint peak can come or go. No larger cell was tried, and no second code has repeated a spectrum. Six measured peaks of crystalline β-Ga₂O₃, In₂O₃ and Mg(OH)₂ were compared with our nearest ones. On the scale that we had fixed beforehand, from the highest peaks of ZnO and MgO, r²SCAN's with a whole hole were 1.0 eV off on average, or 30% of the peaks' spacing, which misses our bar of 15%. That matched different peaks of MgO, so after seeing the spectra we set the scale here on ZnO alone. On it the miss is 0.5 eV (15%) with a whole hole in either functional, which is no fresh test. Half a hole does as well on the oxides, but gives no separate first peak in the hydroxide. The heights weren't checked, and we found no measured spectrum of a film like these or of a defect."], "members": [{"member": "cell 1, site 112, O 87 (In2Ga)", "note": "Its form leaves a lasting rearrangement of the film.", "r²SCAN, whole hole": 531.34, "r²SCAN, half a hole": 531.16, "LAK, whole hole": 531.28}, {"note": "Its form leaves a lasting rearrangement of the film.", "r²SCAN, whole hole": 532.06, "r²SCAN, half a hole": 532.09, "LAK, whole hole": 531.96}, {"r²SCAN, whole hole": 532.68, "r²SCAN, half a hole": 532.63, "LAK, whole hole": 532.66}, {"member": "cell 1, site 95, O 89 (In2Zn2)", "note": "Its form leaves a lasting rearrangement of the film.", "r²SCAN, whole hole": 531.73, "r²SCAN, half a hole": 531.61}, {"r²SCAN, whole hole": 531.25, "r²SCAN, half a hole": 531.09}, {"r²SCAN, whole hole": 532.55, "r²SCAN, half a hole": 532.57, "LAK, whole hole": 532.48}, {"member": "cell 2, site 160, O 113 (In3)", "note": "Its form leaves a lasting rearrangement of the film.", "r²SCAN, whole hole": 531.46, "r²SCAN, half a hole": 531.31, "LAK, whole hole": 531.36}, {"member": "cell 2, site 72, O 100 (In2Ga)", "r²SCAN, whole hole": 531.71, "r²SCAN, half a hole": 531.52, "LAK, whole hole": 531.6}, {"r²SCAN, whole hole": 532.15}, {"member": "cell 3, site 136, O 74 (In2GaZn)", "r²SCAN, whole hole": 531.64, "r²SCAN, half a hole": 531.51}, {"member": "cell 3, site 154, O 120 (In3)", "r²SCAN, whole hole": 530.99, "r²SCAN, half a hole": 530.73, "LAK, whole hole": 530.95}, {"member": "cell 3, site 71, O 108 (In2GaZn)", "note": "Its form leaves a lasting rearrangement of the film.", "r²SCAN, whole hole": 532.17, "r²SCAN, half a hole": 532.19, "LAK, whole hole": 532.07}, {"member": "cell 4, site 114, O 71 (InGaZn)", "note": "Its form leaves a lasting rearrangement of the film.", "LAK, whole hole": 531.39}, {"member": "cell 4, site 144, O 139 (Zn4)", "r²SCAN, whole hole": 532.13, "r²SCAN, half a hole": 532.0}, {"note": "Its form relaxes to another structure in HSE06.", "r²SCAN, whole hole": 531.51, "r²SCAN, half a hole": 531.21, "LAK, whole hole": 531.54}, {"member": "cell 4, site 93, O 132 (In4)", "r²SCAN, whole hole": 530.88, "r²SCAN, half a hole": 530.54, "LAK, whole hole": 530.84}, {"member": "cell 5, site 107, O 77 (In4)", "r²SCAN, whole hole": 531.38, "LAK, whole hole": 531.28}, {"LAK, whole hole": 531.36}, {"member": "cell 5, site 126, O 126 (In3Ga)", "note": "Its form lies over another that a wider search found at its site.", "r²SCAN, whole hole": 532.04, "r²SCAN, half a hole": 531.94, "LAK, whole hole": 532.01}, {"member": "cell 5, site 99, O 122 (In3)", "r²SCAN, half a hole": 531.17, "LAK, whole hole": 531.16}, {"note": "Its form lies over another that a wider search found at its site."}, {"r²SCAN, whole hole": 532.29, "r²SCAN, half a hole": 532.03, "LAK, whole hole": 532.26}, {"member": "cell 6, site 71, O 72 (InGaZn)", "r²SCAN, whole hole": 531.73, "r²SCAN, half a hole": 531.67, "LAK, whole hole": 531.62}, {"member": "cell 6, site 84, O 115 (In2GaZn)", "r²SCAN, whole hole": 531.57, "r²SCAN, half a hole": 531.38, "LAK, whole hole": 531.51}, {"note": "Its form leaves a lasting rearrangement of the film.", "r²SCAN, half a hole": 531.76, "LAK, whole hole": 531.88}, {"member": "cell 7, site 115, O 122 (InGa2)", "note": "Its form lies over another that a wider search found at its site.", "r²SCAN, whole hole": 532.53, "r²SCAN, half a hole": 532.48, "LAK, whole hole": 532.48}, {"member": "cell 7, site 115, from a later search, O 122 (InGa2)", "note": "Its form leaves a lasting rearrangement of the film.", "r²SCAN, whole hole": 532.43, "r²SCAN, half a hole": 532.38, "LAK, whole hole": 532.38}, {"note": "Its form leaves a lasting rearrangement of the film.", "r²SCAN, whole hole": 531.21, "r²SCAN, half a hole": 530.84, "LAK, whole hole": 531.12}, {"note": "Its form leaves a lasting rearrangement of the film. Its form lies over another that a wider search found at its site."}, {"member": "cell 8, site 108, O 72 (In4)", "r²SCAN, whole hole": 531.14, "r²SCAN, half a hole": 530.94, "LAK, whole hole": 530.95}, {"r²SCAN, whole hole": 531.63, "r²SCAN, half a hole": 531.39, "LAK, whole hole": 531.51}, {"member": "cell 8, site 123, O 130 (InGaZn)", "note": "Its form lies over another that a wider search found at its site.", "r²SCAN, whole hole": 530.79, "r²SCAN, half a hole": 530.58, "LAK, whole hole": 530.61}, {"member": "cell 8, site 123, from a later search, O 166 (InGaZn)", "r²SCAN, whole hole": 531.78, "r²SCAN, half a hole": 531.75}, {"member": "cell 8, site 148, O 166 (InGaZn)", "r²SCAN, whole hole": 531.96, "r²SCAN, half a hole": 531.96, "LAK, whole hole": 531.92}]}, {"quantity": "the mean energy of the most changed O within 4 Å at charge +2, in eV", "methods_and_checks": ["Plane-wave PAW DFT in VASP 6.6.1, with the potentials In_d, Ga_d_GW, Zn, O and H, at 450 eV, in a periodic amorphous cell of about 72 metal atoms, made self-consistent at the one k-point (¼, ¼, ¼). Each run begins with a rough one in PBEsol, which in a charged cell gives a BRMIX warning, as it starts from neutral atoms. Every run is a single point at a structure that r²SCAN relaxed in our DFT code, in a cell that a learned potential had quenched. A defect's structure is a minimum from a search about one site. It needn't be the lowest there, nor its charge the stable one. The cell has one defect for about 100 O, and a uniform background cancels any charge. Its O are matched to the perfect film's by the least movement, which also names any vacant site, and a distance from the defect is from the nearest of that site and its H. The O K edge is the absorption of X-rays by one O's 1s electron, in the dipole approximation, as the mean of three polarisations. The cell is made self-consistent, without spin, with a whole 1s electron or half of one taken from that O and from the cell, in the meta-GGA r²SCAN or LAK. With that density held, the empty levels are found at four special k-points. A line's energy is its level, plus the cost in total energy of the whole hole in the same functional, plus one constant for each method, which puts crystalline ZnO's highest peak at 537.6 eV, the median of seven published spectra, which span 1.1 eV. Lines are Gaussians, 1 eV wide at half height, and there are no vibrations or excitations of a second electron. Everything is for 528 to 548 eV. The edge is where the cross-section first reaches 0.25 Mb, the mean energy is weighted by it, and a peak is a maximum that stands out by 3% of the highest. An initial-state shift is the depth of r²SCAN's 1s level with no hole, less the mean in the perfect cell. For that, the levels of the half of the atoms that lie furthest from the defect are aligned with the perfect cell's. The O is the hydroxyl's, or at a vacancy the one within 4 Å whose level the vacancy changes most, up or down. It's compared with the O at the same site of the perfect film. A film's spectrum would be the mean over all its O. The initial-state shifts aren't corrected for the charged defect's periodic images or background. In, Ga and Zn count as bonded to O within 2.65, 2.35 and 2.5 Å, and to H within 2.45, 2.2 and 2.25, and H to O within 1.3. At three sites in r²SCAN with a whole hole, a 3×3×3 mesh in place of the four k-points changed the cross-section by 1% on average, and moved the edge and peaks by at most 0.1 eV, though a faint peak can come or go. No larger cell was tried, and no second code has repeated a spectrum. Six measured peaks of crystalline β-Ga₂O₃, In₂O₃ and Mg(OH)₂ were compared with our nearest ones. On the scale that we had fixed beforehand, from the highest peaks of ZnO and MgO, r²SCAN's with a whole hole were 1.0 eV off on average, or 30% of the peaks' spacing, which misses our bar of 15%. That matched different peaks of MgO, so after seeing the spectra we set the scale here on ZnO alone. On it the miss is 0.5 eV (15%) with a whole hole in either functional, which is no fresh test. Half a hole does as well on the oxides, but gives no separate first peak in the hydroxide. The heights weren't checked, and we found no measured spectrum of a film like these or of a defect."], "members": [{"member": "cell 1, site 112, O 87 (In2Ga)", "note": "Its form leaves a lasting rearrangement of the film.", "r²SCAN, whole hole": 538.32, "r²SCAN, half a hole": 538.38, "LAK, whole hole": 538.29}, {"note": "Its form leaves a lasting rearrangement of the film.", "r²SCAN, whole hole": 538.5, "r²SCAN, half a hole": 538.68, "LAK, whole hole": 538.47}, {"r²SCAN, whole hole": 538.36, "r²SCAN, half a hole": 538.73, "LAK, whole hole": 538.35}, {"member": "cell 1, site 95, O 89 (In2Zn2)", "note": "Its form leaves a lasting rearrangement of the film.", "r²SCAN, whole hole": 538.7, "r²SCAN, half a hole": 538.87, "LAK, whole hole": 538.64}, {"r²SCAN, whole hole": 538.39, "r²SCAN, half a hole": 538.55, "LAK, whole hole": 538.36}, {"r²SCAN, half a hole": 538.81, "LAK, whole hole": 538.49}, {"member": "cell 2, site 160, O 113 (In3)", "note": "Its form leaves a lasting rearrangement of the film.", "r²SCAN, whole hole": 538.06, "r²SCAN, half a hole": 538.14, "LAK, whole hole": 538.01}, {"member": "cell 2, site 72, O 100 (In2Ga)", "r²SCAN, half a hole": 538.47, "LAK, whole hole": 538.24}, {"r²SCAN, whole hole": 538.76, "r²SCAN, half a hole": 539.02, "LAK, whole hole": 538.7}, {"member": "cell 3, site 136, O 74 (In2GaZn)", "r²SCAN, whole hole": 538.37, "LAK, whole hole": 538.35}, {"member": "cell 3, site 154, O 120 (In3)", "r²SCAN, half a hole": 537.78, "LAK, whole hole": 537.72}, {"member": "cell 3, site 71, O 108 (In2GaZn)", "note": "Its form leaves a lasting rearrangement of the film.", "r²SCAN, half a hole": 538.71, "LAK, whole hole": 538.35}, {"member": "cell 4, site 114, O 71 (InGaZn)", "note": "Its form leaves a lasting rearrangement of the film.", "r²SCAN, half a hole": 539.11, "LAK, whole hole": 538.79}, {"member": "cell 4, site 144, O 139 (Zn4)", "r²SCAN, half a hole": 538.64, "LAK, whole hole": 538.33}, {"note": "Its form relaxes to another structure in HSE06.", "r²SCAN, whole hole": 538.24, "r²SCAN, half a hole": 538.38, "LAK, whole hole": 538.17}, {"member": "cell 4, site 93, O 132 (In4)", "r²SCAN, whole hole": 538.24, "r²SCAN, half a hole": 538.2, "LAK, whole hole": 538.22}, {"member": "cell 5, site 107, O 77 (In4)", "r²SCAN, whole hole": 538.36, "r²SCAN, half a hole": 538.34, "LAK, whole hole": 538.32}, {"r²SCAN, half a hole": 538.36, "LAK, whole hole": 538.24}, {"member": "cell 5, site 126, O 126 (In3Ga)", "note": "Its form lies over another that a wider search found at its site.", "r²SCAN, whole hole": 538.26, "r²SCAN, half a hole": 538.47, "LAK, whole hole": 538.25}, {"member": "cell 5, site 99, O 122 (In3)", "r²SCAN, half a hole": 538.29, "LAK, whole hole": 538.27}, {"note": "Its form lies over another that a wider search found at its site."}, {"r²SCAN, whole hole": 538.44, "r²SCAN, half a hole": 538.72}, {"member": "cell 6, site 71, O 72 (InGaZn)", "r²SCAN, half a hole": 538.87, "LAK, whole hole": 538.58}, {"member": "cell 6, site 84, O 115 (In2GaZn)", "r²SCAN, whole hole": 538.02, "r²SCAN, half a hole": 538.15, "LAK, whole hole": 537.97}, {"note": "Its form leaves a lasting rearrangement of the film.", "r²SCAN, whole hole": 538.3, "r²SCAN, half a hole": 538.48}, {"member": "cell 7, site 115, O 122 (InGa2)", "note": "Its form lies over another that a wider search found at its site.", "r²SCAN, whole hole": 538.53, "r²SCAN, half a hole": 538.95, "LAK, whole hole": 538.49}, {"member": "cell 7, site 115, from a later search, O 122 (InGa2)", "note": "Its form leaves a lasting rearrangement of the film.", "r²SCAN, half a hole": 538.92, "LAK, whole hole": 538.48}, {"note": "Its form leaves a lasting rearrangement of the film.", "r²SCAN, half a hole": 538.25, "LAK, whole hole": 538.26}, {"note": "Its form leaves a lasting rearrangement of the film. Its form lies over another that a wider search found at its site."}, {"member": "cell 8, site 108, O 72 (In4)", "r²SCAN, whole hole": 537.84, "r²SCAN, half a hole": 537.89}, {"r²SCAN, whole hole": 537.94, "r²SCAN, half a hole": 538.08, "LAK, whole hole": 537.91}, {"member": "cell 8, site 123, O 130 (InGaZn)", "note": "Its form lies over another that a wider search found at its site.", "r²SCAN, half a hole": 538.5, "LAK, whole hole": 538.42}, {"member": "cell 8, site 123, from a later search, O 166 (InGaZn)", "r²SCAN, half a hole": 538.98, "LAK, whole hole": 538.81}, {"member": "cell 8, site 148, O 166 (InGaZn)", "r²SCAN, half a hole": 538.7, "LAK, whole hole": 538.42}]}, {"quantity": "the change from the perfect film in the edge of the most changed O within 4 Å at charge +2, in eV", "methods_and_checks": ["Plane-wave PAW DFT in VASP 6.6.1, with the potentials In_d, Ga_d_GW, Zn, O and H, at 450 eV, in a periodic amorphous cell of about 72 metal atoms, made self-consistent at the one k-point (¼, ¼, ¼). Each run begins with a rough one in PBEsol, which in a charged cell gives a BRMIX warning, as it starts from neutral atoms. Every run is a single point at a structure that r²SCAN relaxed in our DFT code, in a cell that a learned potential had quenched. A defect's structure is a minimum from a search about one site. It needn't be the lowest there, nor its charge the stable one. The cell has one defect for about 100 O, and a uniform background cancels any charge. Its O are matched to the perfect film's by the least movement, which also names any vacant site, and a distance from the defect is from the nearest of that site and its H. The O K edge is the absorption of X-rays by one O's 1s electron, in the dipole approximation, as the mean of three polarisations. The cell is made self-consistent, without spin, with a whole 1s electron or half of one taken from that O and from the cell, in the meta-GGA r²SCAN or LAK. With that density held, the empty levels are found at four special k-points. A line's energy is its level, plus the cost in total energy of the whole hole in the same functional, plus one constant for each method, which puts crystalline ZnO's highest peak at 537.6 eV, the median of seven published spectra, which span 1.1 eV. Lines are Gaussians, 1 eV wide at half height, and there are no vibrations or excitations of a second electron. Everything is for 528 to 548 eV. The edge is where the cross-section first reaches 0.25 Mb, the mean energy is weighted by it, and a peak is a maximum that stands out by 3% of the highest. An initial-state shift is the depth of r²SCAN's 1s level with no hole, less the mean in the perfect cell. For that, the levels of the half of the atoms that lie furthest from the defect are aligned with the perfect cell's. The O is the hydroxyl's, or at a vacancy the one within 4 Å whose level the vacancy changes most, up or down. It's compared with the O at the same site of the perfect film. A film's spectrum would be the mean over all its O. The initial-state shifts aren't corrected for the charged defect's periodic images or background. In, Ga and Zn count as bonded to O within 2.65, 2.35 and 2.5 Å, and to H within 2.45, 2.2 and 2.25, and H to O within 1.3. At three sites in r²SCAN with a whole hole, a 3×3×3 mesh in place of the four k-points changed the cross-section by 1% on average, and moved the edge and peaks by at most 0.1 eV, though a faint peak can come or go. No larger cell was tried, and no second code has repeated a spectrum. Six measured peaks of crystalline β-Ga₂O₃, In₂O₃ and Mg(OH)₂ were compared with our nearest ones. On the scale that we had fixed beforehand, from the highest peaks of ZnO and MgO, r²SCAN's with a whole hole were 1.0 eV off on average, or 30% of the peaks' spacing, which misses our bar of 15%. That matched different peaks of MgO, so after seeing the spectra we set the scale here on ZnO alone. On it the miss is 0.5 eV (15%) with a whole hole in either functional, which is no fresh test. Half a hole does as well on the oxides, but gives no separate first peak in the hydroxide. The heights weren't checked, and we found no measured spectrum of a film like these or of a defect."], "members": [{"member": "cell 1, site 112, O 87 (In2Ga)", "note": "Its form leaves a lasting rearrangement of the film.", "r²SCAN, whole hole": 0.32, "LAK, whole hole": 0.34}, {"note": "Its form leaves a lasting rearrangement of the film.", "r²SCAN, whole hole": 0.29, "r²SCAN, half a hole": 0.32, "LAK, whole hole": 0.24}, {"r²SCAN, half a hole": 0.07, "LAK, whole hole": 0.07}, {"member": "cell 1, site 95, O 89 (In2Zn2)", "note": "Its form leaves a lasting rearrangement of the film.", "r²SCAN, whole hole": 0.2, "r²SCAN, half a hole": 0.19, "LAK, whole hole": 0.14}, {"r²SCAN, whole hole": -0.32, "r²SCAN, half a hole": -0.34}, {"r²SCAN, whole hole": -0.22, "r²SCAN, half a hole": -0.19, "LAK, whole hole": -0.26}, {"member": "cell 2, site 160, O 113 (In3)", "note": "Its form leaves a lasting rearrangement of the film.", "r²SCAN, whole hole": 0.15, "r²SCAN, half a hole": 0.21, "LAK, whole hole": 0.14}, {"member": "cell 2, site 72, O 100 (In2Ga)", "r²SCAN, half a hole": -0.21, "LAK, whole hole": -0.24}, {"r²SCAN, whole hole": -0.23, "r²SCAN, half a hole": -0.28, "LAK, whole hole": -0.37}, {"member": "cell 3, site 136, O 74 (In2GaZn)", "r²SCAN, half a hole": -0.4, "LAK, whole hole": -0.51}, {"member": "cell 3, site 154, O 120 (In3)", "r²SCAN, whole hole": -0.31, "r²SCAN, half a hole": -0.52}, {"member": "cell 3, site 71, O 108 (In2GaZn)", "note": "Its form leaves a lasting rearrangement of the film.", "r²SCAN, whole hole": 0.27, "LAK, whole hole": 0.23}, {"member": "cell 4, site 114, O 71 (InGaZn)", "note": "Its form leaves a lasting rearrangement of the film.", "r²SCAN, whole hole": -0.75, "r²SCAN, half a hole": -0.78, "LAK, whole hole": -0.78}, {"member": "cell 4, site 144, O 139 (Zn4)", "r²SCAN, whole hole": -0.22, "r²SCAN, half a hole": -0.44, "LAK, whole hole": -0.26}, {"note": "Its form relaxes to another structure in HSE06.", "r²SCAN, whole hole": -0.15, "LAK, whole hole": -0.06}, {"member": "cell 4, site 93, O 132 (In4)", "r²SCAN, whole hole": -0.53, "r²SCAN, half a hole": -0.66, "LAK, whole hole": -0.53}, {"member": "cell 5, site 107, O 77 (In4)", "r²SCAN, whole hole": -0.15, "LAK, whole hole": -0.18}, {"r²SCAN, whole hole": -0.32, "r²SCAN, half a hole": -0.51, "LAK, whole hole": -0.27}, {"member": "cell 5, site 126, O 126 (In3Ga)", "note": "Its form lies over another that a wider search found at its site.", "r²SCAN, whole hole": 0.69, "r²SCAN, half a hole": 0.71, "LAK, whole hole": 0.7}, {"member": "cell 5, site 99, O 122 (In3)", "r²SCAN, half a hole": 0.2, "LAK, whole hole": 0.1}, {"note": "Its form lies over another that a wider search found at its site.", "r²SCAN, whole hole": -0.05, "LAK, whole hole": -0.06}, {"r²SCAN, whole hole": 0.39, "r²SCAN, half a hole": 0.29, "LAK, whole hole": 0.37}, {"member": "cell 6, site 71, O 72 (InGaZn)", "r²SCAN, half a hole": 0.02, "LAK, whole hole": -0.15}, {"member": "cell 6, site 84, O 115 (In2GaZn)", "r²SCAN, half a hole": -0.17, "LAK, whole hole": -0.11}, {"note": "Its form leaves a lasting rearrangement of the film.", "r²SCAN, whole hole": 0.49, "r²SCAN, half a hole": 0.46, "LAK, whole hole": 0.46}, {"member": "cell 7, site 115, O 122 (InGa2)", "note": "Its form lies over another that a wider search found at its site.", "r²SCAN, half a hole": 0.34, "LAK, whole hole": 0.32}, {"member": "cell 7, site 115, from a later search, O 122 (InGa2)", "note": "Its form leaves a lasting rearrangement of the film.", "r²SCAN, whole hole": 0.25, "r²SCAN, half a hole": 0.24, "LAK, whole hole": 0.22}, {"note": "Its form leaves a lasting rearrangement of the film.", "r²SCAN, whole hole": -0.42, "r²SCAN, half a hole": -0.62}, {"note": "Its form leaves a lasting rearrangement of the film. Its form lies over another that a wider search found at its site.", "r²SCAN, half a hole": -0.4}, {"member": "cell 8, site 108, O 72 (In4)", "r²SCAN, whole hole": -0.66, "r²SCAN, half a hole": -0.71, "LAK, whole hole": -0.77}, {"r²SCAN, whole hole": -0.24, "r²SCAN, half a hole": -0.36, "LAK, whole hole": -0.32}, {"member": "cell 8, site 123, O 130 (InGaZn)", "note": "Its form lies over another that a wider search found at its site.", "r²SCAN, whole hole": -1.27, "r²SCAN, half a hole": -1.48, "LAK, whole hole": -1.42}, {"member": "cell 8, site 123, from a later search, O 166 (InGaZn)", "r²SCAN, half a hole": -0.05, "LAK, whole hole": -0.19}, {"member": "cell 8, site 148, O 166 (InGaZn)", "r²SCAN, whole hole": 0.06, "r²SCAN, half a hole": 0.15, "LAK, whole hole": 0.01}]}, {"quantity": "the change from the perfect film in the mean energy of the most changed O within 4 Å at charge +2, in eV", "methods_and_checks": ["Plane-wave PAW DFT in VASP 6.6.1, with the potentials In_d, Ga_d_GW, Zn, O and H, at 450 eV, in a periodic amorphous cell of about 72 metal atoms, made self-consistent at the one k-point (¼, ¼, ¼). Each run begins with a rough one in PBEsol, which in a charged cell gives a BRMIX warning, as it starts from neutral atoms. Every run is a single point at a structure that r²SCAN relaxed in our DFT code, in a cell that a learned potential had quenched. A defect's structure is a minimum from a search about one site. It needn't be the lowest there, nor its charge the stable one. The cell has one defect for about 100 O, and a uniform background cancels any charge. Its O are matched to the perfect film's by the least movement, which also names any vacant site, and a distance from the defect is from the nearest of that site and its H. The O K edge is the absorption of X-rays by one O's 1s electron, in the dipole approximation, as the mean of three polarisations. The cell is made self-consistent, without spin, with a whole 1s electron or half of one taken from that O and from the cell, in the meta-GGA r²SCAN or LAK. With that density held, the empty levels are found at four special k-points. A line's energy is its level, plus the cost in total energy of the whole hole in the same functional, plus one constant for each method, which puts crystalline ZnO's highest peak at 537.6 eV, the median of seven published spectra, which span 1.1 eV. Lines are Gaussians, 1 eV wide at half height, and there are no vibrations or excitations of a second electron. Everything is for 528 to 548 eV. The edge is where the cross-section first reaches 0.25 Mb, the mean energy is weighted by it, and a peak is a maximum that stands out by 3% of the highest. An initial-state shift is the depth of r²SCAN's 1s level with no hole, less the mean in the perfect cell. For that, the levels of the half of the atoms that lie furthest from the defect are aligned with the perfect cell's. The O is the hydroxyl's, or at a vacancy the one within 4 Å whose level the vacancy changes most, up or down. It's compared with the O at the same site of the perfect film. A film's spectrum would be the mean over all its O. The initial-state shifts aren't corrected for the charged defect's periodic images or background. In, Ga and Zn count as bonded to O within 2.65, 2.35 and 2.5 Å, and to H within 2.45, 2.2 and 2.25, and H to O within 1.3. At three sites in r²SCAN with a whole hole, a 3×3×3 mesh in place of the four k-points changed the cross-section by 1% on average, and moved the edge and peaks by at most 0.1 eV, though a faint peak can come or go. No larger cell was tried, and no second code has repeated a spectrum. Six measured peaks of crystalline β-Ga₂O₃, In₂O₃ and Mg(OH)₂ were compared with our nearest ones. On the scale that we had fixed beforehand, from the highest peaks of ZnO and MgO, r²SCAN's with a whole hole were 1.0 eV off on average, or 30% of the peaks' spacing, which misses our bar of 15%. That matched different peaks of MgO, so after seeing the spectra we set the scale here on ZnO alone. On it the miss is 0.5 eV (15%) with a whole hole in either functional, which is no fresh test. Half a hole does as well on the oxides, but gives no separate first peak in the hydroxide. The heights weren't checked, and we found no measured spectrum of a film like these or of a defect."], "members": [{"member": "cell 1, site 112, O 87 (In2Ga)", "note": "Its form leaves a lasting rearrangement of the film.", "r²SCAN, whole hole": 0.21, "r²SCAN, half a hole": 0.19, "LAK, whole hole": 0.22}, {"note": "Its form leaves a lasting rearrangement of the film."}, {"r²SCAN, half a hole": -0.09, "LAK, whole hole": -0.14}, {"member": "cell 1, site 95, O 89 (In2Zn2)", "note": "Its form leaves a lasting rearrangement of the film.", "r²SCAN, whole hole": -0.02, "r²SCAN, half a hole": -0.01, "LAK, whole hole": -0.08}, {"r²SCAN, whole hole": 0.03, "r²SCAN, half a hole": -0.08, "LAK, whole hole": 0.0}, {"r²SCAN, whole hole": -0.09, "r²SCAN, half a hole": -0.14, "LAK, whole hole": -0.1}, {"member": "cell 2, site 160, O 113 (In3)", "note": "Its form leaves a lasting rearrangement of the film.", "r²SCAN, whole hole": -0.3, "r²SCAN, half a hole": -0.3, "LAK, whole hole": -0.32}, {"member": "cell 2, site 72, O 100 (In2Ga)", "r²SCAN, whole hole": -0.21, "r²SCAN, half a hole": -0.26, "LAK, whole hole": -0.24}, {"r²SCAN, whole hole": 0.15, "LAK, whole hole": 0.14}, {"member": "cell 3, site 136, O 74 (In2GaZn)", "r²SCAN, whole hole": -0.06, "LAK, whole hole": -0.08}, {"member": "cell 3, site 154, O 120 (In3)", "r²SCAN, whole hole": -0.26, "r²SCAN, half a hole": -0.39, "LAK, whole hole": -0.28}, {"member": "cell 3, site 71, O 108 (In2GaZn)", "note": "Its form leaves a lasting rearrangement of the film.", "r²SCAN, whole hole": -0.22, "r²SCAN, half a hole": -0.21, "LAK, whole hole": -0.24}, {"member": "cell 4, site 114, O 71 (InGaZn)", "note": "Its form leaves a lasting rearrangement of the film.", "r²SCAN, whole hole": 0.19, "r²SCAN, half a hole": 0.17, "LAK, whole hole": 0.14}, {"member": "cell 4, site 144, O 139 (Zn4)", "r²SCAN, whole hole": 0.11, "r²SCAN, half a hole": 0.09, "LAK, whole hole": 0.1}, {"note": "Its form relaxes to another structure in HSE06.", "r²SCAN, whole hole": -0.14, "r²SCAN, half a hole": -0.26, "LAK, whole hole": -0.18}, {"member": "cell 4, site 93, O 132 (In4)", "r²SCAN, whole hole": -0.01, "r²SCAN, half a hole": -0.19, "LAK, whole hole": -0.03}, {"member": "cell 5, site 107, O 77 (In4)", "r²SCAN, whole hole": 0.02, "r²SCAN, half a hole": -0.07, "LAK, whole hole": 0.02}, {"r²SCAN, half a hole": -0.26}, {"member": "cell 5, site 126, O 126 (In3Ga)", "note": "Its form lies over another that a wider search found at its site.", "r²SCAN, whole hole": 0.02, "r²SCAN, half a hole": 0.04, "LAK, whole hole": 0.02}, {"member": "cell 5, site 99, O 122 (In3)", "r²SCAN, half a hole": -0.08, "LAK, whole hole": -0.14}, {"note": "Its form lies over another that a wider search found at its site.", "r²SCAN, half a hole": -0.2}, {"r²SCAN, whole hole": -0.14, "r²SCAN, half a hole": -0.07}, {"member": "cell 6, site 71, O 72 (InGaZn)", "r²SCAN, whole hole": -0.1, "r²SCAN, half a hole": -0.11}, {"member": "cell 6, site 84, O 115 (In2GaZn)", "r²SCAN, half a hole": -0.44}, {"note": "Its form leaves a lasting rearrangement of the film.", "r²SCAN, whole hole": -0.06, "r²SCAN, half a hole": 0.03, "LAK, whole hole": -0.07}, {"member": "cell 7, site 115, O 122 (InGa2)", "note": "Its form lies over another that a wider search found at its site.", "r²SCAN, whole hole": -0.08, "r²SCAN, half a hole": -0.01, "LAK, whole hole": -0.1}, {"member": "cell 7, site 115, from a later search, O 122 (InGa2)", "note": "Its form leaves a lasting rearrangement of the film.", "r²SCAN, whole hole": -0.09, "r²SCAN, half a hole": -0.04, "LAK, whole hole": -0.11}, {"note": "Its form leaves a lasting rearrangement of the film.", "r²SCAN, whole hole": -0.14, "r²SCAN, half a hole": -0.32, "LAK, whole hole": -0.17}, {"note": "Its form leaves a lasting rearrangement of the film. Its form lies over another that a wider search found at its site."}, {"member": "cell 8, site 108, O 72 (In4)", "r²SCAN, whole hole": -0.34, "r²SCAN, half a hole": -0.48}, {"r²SCAN, half a hole": -0.24, "LAK, whole hole": -0.14}, {"member": "cell 8, site 123, O 130 (InGaZn)", "note": "Its form lies over another that a wider search found at its site.", "r²SCAN, whole hole": -0.26, "r²SCAN, half a hole": -0.44, "LAK, whole hole": -0.26}, {"member": "cell 8, site 123, from a later search, O 166 (InGaZn)", "r²SCAN, whole hole": 0.15, "r²SCAN, half a hole": -0.06, "LAK, whole hole": 0.1}, {"member": "cell 8, site 148, O 166 (InGaZn)", "r²SCAN, whole hole": -0.28, "r²SCAN, half a hole": -0.34, "LAK, whole hole": -0.28}]}]}